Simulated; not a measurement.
{"formula": "Rb3La3ZrSe8", "space_group": "R-3m", "property": "Bader charges", "method": {"name": "r²SCAN+rVV10, with Bader's analysis of the density", "program": "our DFT code", "known_error": "In our tests on over 100 crystals, our DFT code's and VASP's mean charges of an element differed by 0.01 e in the median, and by about 0.3 e at most, in perchlorates, where our DFT code's match a calculation with all the electrons."}, "notes": ["Sites are numbered by element in the order of the structure's list, and are given only where an element's atoms differ by 0.05 e or more.", "A Bader charge is not an oxidation state: in a salt it's usually smaller, and in an alloy it also counts how the atoms share the space.", "Our own script averages the atoms' charges, and gives any maximum of the density on a bond between two like atoms of a non-metal or metalloid to those atoms.", "The remaining notes are on the crystal's structure and ground state.", "The gap in r²SCAN+rVV10 is typically 20 to 30% too narrow, by our tests."], "values": {"mean_charges_e": {"Rb": 0.8, "La": 1.85, "Zr": 2.1, "Se": -1.26}, "charges_of_unlike_sites_e": {"Se1": -1.3, "Se2": -1.24}, "mean_basin_volumes_Å3": {"Rb": 29.0, "La": 22.4, "Zr": 14.0, "Se": 40.1}}, "structure": {"cell": {"a": 8.611, "c": 24.04}, "sites": [["Rb", "9d", 0.5, 0, 0.5], ["La", "9e", 0.5, 0, 0], ["Zr", "3a", 0, 0, 0], ["Se", "6c", 0, 0, 0.2645], ["Se", "18h", 0.1524, 0.8476, 0.0638]], "relaxed_in": "r²SCAN+rVV10", "starting_structure": "a calculated one from the Alexandria database"}, "ground_state": {"method": "r²SCAN+rVV10", "program": "our DFT code", "energy_above_hull_meV_per_atom": 31, "magnetic_order": "none"}, "notes_on_the_results": {"notes": ["The basins leave out 5% of the cell, where the density is under 0.001 electrons per bohr³."]}, "run_times": {"this_property": ["Our DFT code, r²SCAN+rVV10 single point with Bader charges (15 atoms, 108 k-points): 30 s on 16 vCPUs (Intel Xeon)."]}}